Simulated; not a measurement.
{"formula": "YCu3Au2", "space_group": "P6/mmm", "property": "Mössbauer parameters", "of": {"nucleus": "197Au"}, "method": {"name": "r²SCAN", "program": "dft", "known_error": "Those of linear gold(I) were 11 to 38% too small, and those of square-planar gold(III) up to 1.9 mm/s off, most of all where the measured one is near zero."}, "notes": ["Spin–orbit coupling is left out, which can move the gradients at and beside Au. In our tests it moved some heavy elements' by next to nothing, and Bi's in Bi₂Se₃ by over half.", "The line was fitted to shifts from −1.47 to +2.45 mm/s, so one outside that range may be further off."], "structure": {"cell": {"a": 5.188, "c": 4.325}, "sites": [["Y", "1a", 0, 0, 0], ["Cu", "3g", 0.5, 0, 0.5], ["Au", "2c", "1/3", "2/3", 0]], "relaxed_in": "r²SCAN", "starting_structure": "a calculated one from the Alexandria database"}, "values": {"sites": {"Au": {"isomer_shift_mm_per_s": null, "quadrupole_splitting_mm_per_s": -1.5, "Vzz_1e21_V_per_m2": -14.2, "asymmetry": 0, "Vzz_axis": "along c"}}}, "ground_state": {"method": "r²SCAN", "program": "dft", "energy_above_hull_meV_per_atom": 84, "magnetic_order": "none"}, "notes_on_the_results": {"notes": ["The parameters are for atoms at rest. Velocities are for the γ ray of 77.3 keV. The splitting has the sign of eQVzz, for the ground level's tabulated quadrupole moment Q of +547 mb (Stone, IAEA, INDC(NDS)-0833, 2021).", "At Au the isomer shift comes out as +3.97 mm/s.", "By Löwdin's projections in the DFT code, Au's d orbitals hold 9.65 electrons, and dxy + dx²−y² − (dxz + dyz)/2 − dz² is 0.00, with z along the axis of Vzz. These counts move charge from anions to cations, so they compare only between sites with like neighbours, and to about 0.03 electron. A positive imbalance makes Vzz more positive, but uneven p orbitals, which aren't counted, often outweigh it.", "The isomer shift is against a source in Pt, from the density at the nucleus by a straight line that is fitted to the measured shifts of 12 sites. It misses those by nearly a fifth of their range, so the shift isn't given as a value."]}, "run_times": {"this_property": ["r²SCAN single point with electric field gradients (6 atoms, 4,864 k-points): 69 s on 4 vCPUs (Intel Xeon).", "r²SCAN single point with electric field gradients on a coarser k-mesh as a check (6 atoms, 2,160 k-points): 28 s on 4 vCPUs (Intel Xeon).", "r²SCAN single point (6 atoms, 1,200 k-points): 19 s on 4 vCPUs (AMD EPYC).", "Together these used 7.7 vCPU-minutes."]}}